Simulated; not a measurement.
{"formula": "Hf2InB2", "space_group": "Cmmm", "property": "optical response and colour of a metal", "method": {"name": "r²SCAN", "program": "dft", "known_error": "In our tests on 21 metals, its reflectance near 633 nm missed the measured one by 4 percentage points in the median, but by 19 to 28 in copper, TiN and AuAl₂, and in an earlier test by 38 in VN."}, "notes": ["The spectrum is that of independent particles, without local fields or spin–orbit coupling. The free electrons' damping isn't calculated, but taken as 0.1 eV. The transitions between bands are smeared by 0.1 eV, and their lifetimes, which would smooth peaks and dips, are left out.", "A reflectance is a flat surface's at normal incidence, and the colour is that of its mirror reflection in daylight. They and ε are means over polarisations. The film is free-standing and has that mean ε, and the sunlight is AM1.5G. The sphere is far smaller than the wavelength, and a value for a range is a mean over photon energy. The dip is the lowest clear local minimum from 390 to 750 nm, and its place is only rough.", "The lowest plasmon is taken as the first energy at which ε₁ rises through zero with an ε₂ under 2, or under 5 if that zero is sharp. The strongest peak of energy loss can lie far higher. Over 8 eV ε₁ often grazes zero, so the plasmon can be many eV wide, and another zero could have counted. Its energy hasn't been tested against measurement."], "structure": {"cell": {"a": 3.114, "b": 14.159, "c": 3.361}, "sites": [["Hf", "4i", 0, 0.1537, 0], ["In", "2c", 0.5, 0, 0.5], ["B", "4j", 0, 0.2755, 0.5]], "relaxed_in": "r²SCAN", "starting_structure": "a calculated one from the Open Quantum Materials Database"}, "values": {"unscreened_plasma_energy_of_free_electrons_eV": 4.41, "least_unscreened_plasma_energy_over_polarisations_eV": 4.18, "polarisation_of_plasmon_and_onset": "along c", "lowest_plasmon_eV": 18.19, "interband_onset_eV": null, "reflectance_percent": {"450 nm": 53, "550 nm": 51, "633 nm": 49, "650 nm": 48}, "permittivity_at_633_nm": {"ε1": 10, "ε2": 20}, "dip_in_reflectance": {"wavelength_nm": 720, "reflectance_percent": 47}, "interband_ε2": {"0.5 eV": 18, "0.75 eV": 20, "1 eV": 19, "1.25 eV": 19, "1.5 eV": 18, "2 eV": 19, "3 eV": 19, "5 eV": 9.5}, "colour_CIELAB": {"L*": 76, "a*": -2, "b*": -2, "C*": 3}, "sunlight_absorbed_by_an_opaque_piece_percent": 48, "daylight_through_a_10_nm_film_percent": 20, "width_of_hyperbolic_range_eV": 0.0, "absorption_of_a_small_sphere_in_water_um2_per_um3": {"400 to 700 nm": 11, "700 to 1350 nm": 5.5}, "mean_interband_ε2_from_800_to_2500_nm": 19}, "ground_state": {"method": "r²SCAN", "program": "dft", "energy_above_hull_meV_per_atom": 112, "magnetic_order": "none"}, "notes_on_the_results": {"notes": ["The free electrons' plasma energy is 4.41 eV (4.2 along a, 4.2 along b and 4.8 along c). The plasmon is given for light polarised along c, where the crystal conducts best. That polarisation's ε₁ first rises through zero at 1.18 eV, but with an ε₂ of 18 that is too damped to count as a plasmon. The lowest zero that is sharp, or has little loss, is the plasmon at 18.19 eV.", "Up to 8 eV, the mean ε₂ of the transitions between bands has a local peak of 23 at 2.4 eV. For light polarised along c, the ε₂ of the transitions between bands is already over 1 at 0.3 eV, the lowest energy that is looked at, so no onset is given. A clear window, in which it stays under 1 just above the plasmon, is looked for only where the plasmon lies under 5 eV.", "At 633 nm, depending on the polarisation, it reflects 47% along a, 49% along b and 50% along c, a contrast of 2 points by the unrounded values.", "The absorption of a small sphere of it in water has no strong, clear peak between 0.5 and 5 eV, but rises to 54 μm² per μm³ by 5 eV. The sphere's plasmon needs ε₁ near −3.5 and a small ε₂.", "From 2.87 eV to 4.02 eV, ε₁ is negative for one polarisation and positive for another, and that is the widest of several such stretches. But to count as hyperbolic it has to be larger in size than ε₂ in both, and no such range is 0.05 eV wide. Within that stretch it comes nearest at 3.87 eV, where ε is −2.2 + 15i along a, −0.73 + 14i along b and 1.9 + 14i along c.", "The remaining notes are on the crystal's structure and ground state.", "The crystal lies 112 meV per atom above another structure of this formula, one from our own calculations in space group P-6m2."]}, "run_times": {"this_property": ["r²SCAN single point with independent-particle optics (5 atoms, 800 k-points, 71 bands, k·p interpolation between the k-points): 49 s on 4 vCPUs (AMD EPYC)."]}}